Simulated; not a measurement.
{"formula": "Fe4Rh3Pd", "space_group": "P4/mmm", "property": "magnetic ground state among collinear orders", "method": {"name": "r²SCAN", "program": "dft", "known_error": "On metals of V to Ni other than oxides and halides in our tests, it told rightly whether a magnet has a net moment or is an antiferromagnet in 82 of 96, made strong magnets' net moments 14% too large on average, and gave moments to 13 of 22 that have no magnetic order. Its competing phases and elements may have used any of our builds. Put on one zero, their energies agreed within 0.13 meV per atom in nine of ten, but about one magnetic run in fifty ended in another state."}, "notes": ["The moments are spins alone, and a site's is that within a sphere whose radius is about 0.4 of its atom's shortest bond.", "A label such as Rh3 counts that element's sites, in the structure's order.", "Moments that are too large can reverse the polarisation's sign, as they do in iron.", "r²SCAN puts the magnetic metals Cr, Fe and Co too low in energy beside many of their compounds, so one that has been made can seem unstable, most of all where that element is among its competing phases.", "In our tests r²SCAN made most magnetic metals' net moments too large, a few by over half. A weak moment can be several times too large, and even a large one may not be real."], "caution": "Some of these results are doubtful; see the notes after them.", "values": {"magnetic_order": "ferromagnetic", "kind_of_order_is_decided_in_this_method": true, "net_moment_μB_per_formula_unit": 16.55, "magnetisation_T": 1.78, "site_moments_μB": {"Fe": 3.39, "Rh3": 1.05, "Rh1": 1.09, "Rh2": 1.01, "Pd": 0.31}, "spin_polarisation_at_fermi_level_percent": -78, "list_of_orders": [{"order": "parallel spins", "energy_meV_per_magnetic_atom": 0}, {"order": "spins opposed in all of the Fe–Fe pairs at 2.93 Å, all at 2.99 Å and none at 3.02 Å", "energy_meV_per_magnetic_atom": 38}, {"order": "spins opposed in none of the Fe–Fe pairs at 2.93 Å, all at 2.99 Å and none at 3.02 Å", "energy_meV_per_magnetic_atom": 39}, {"order": "spins opposed in all of the Fe–Fe pairs at 2.93 Å, all at 2.99 Å and all at 3.02 Å", "energy_meV_per_magnetic_atom": 42}]}, "structure": {"cell": {"a": 4.279, "c": 5.913}, "sites": [["Fe", "4i", 0, 0.5, 0.2479], ["Rh", "1a", 0, 0, 0], ["Rh", "1b", 0, 0, 0.5], ["Rh", "1c", 0.5, 0.5, 0], ["Pd", "1d", 0.5, 0.5, 0.5]], "relaxed_in": "r²SCAN", "starting_structure": "a calculated one from the Alexandria database"}, "ground_state": {"method": "r²SCAN", "program": "dft", "energy_above_hull_meV_per_atom": 45}, "notes_on_the_results": {"notes": ["By their coarse meshes of k-points, the list's energies can be several meV off.", "The polarisation is averaged over about 0.1 eV, and is negative since it favours the minority spin.", "The crystal's relaxation began in space group Pmma with 16 atoms in the primitive cell, and ended within 0.03 Å of the higher symmetry of space group P4/mmm.", "This is the lowest state found from 37 collinear starts. The list's distances and energies, per Fe, are from rougher runs with fewer k-points, on the structure relaxed from parallel spins. With the two compared states relaxed and with the full k-points, the best other state lies 26 meV per Fe higher. The list leaves out further states, from +67 up.", "The best other state, which lay at +38 meV per Fe in the rougher runs, has relaxed into a structure that differs from the ground state's by a strain of up to 2.9% and shifts of up to 0.09 Å. A start with parallel spins that is relaxed from there reaches no clearly lower form.", "The ground state leaves out spin–orbit coupling, which is strong on Rh, and can change or remove the moments, and with them the order and any gap."]}}